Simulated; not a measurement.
{"material": "amorphous Nd₀.₆Si₀.₄O₁.₇ on 4H-SiC", "family": "amorphous insulators on GaN and silicon carbide", "design": {"channel": "4H-SiC", "host": "Nd", "guest": "Si", "share": 0.4, "nitrogen": 0}, "what": "one cell of amorphous Nd₀.₆Si₀.₄O₁.₇", "formula": "Nd22O63Si15", "method": "Quenched from the melt with the learned potential PET-MAD, which also gave the vibrations, and relaxed with its cell in r²SCAN (our DFT code). The gap with vibrations is from one snapshot, so its difference from the gap at rest is noisy. A gap is at Γ. It passes over one filled level for every 20 anions, and up to as many empty ones that are spread over fewer than ten atoms. The optical permittivity is from r²SCAN in VASP.", "check_against_measurements": {"summary": "Barriers for holes were compared with 18 photoemission values from three groups, mostly of simple oxides on GaN. A change of insulator within one group's values was 0.63 eV off, against 1.03 eV for predicting no change, but among the metal oxides alone it was hardly better than predicting no change. Barriers for electrons failed the same check (1.6 eV off, no better than no change), and oxynitrides, the interface's own dipole and the other properties are unchecked.", "properties": {"barrier for holes": {"bar": "missed, with an error in a change of 0.63 eV, where 0.5 was allowed and predicting no change gives 1.03", "least_change_taken_as_resolved": "0.65 eV"}}, "failed": {"barrier for electrons": "an error in a change of 1.63 eV, against a bar of 0.50 and 1.60 for predicting no change"}}, "known_limit": "Against 12 measured cases on GaN and SiC, ten of this method's conduction edges were within about 0.8 eV, as often high as low. MgO's was about 3 eV too low, and that of an oxide of Al and Ti 1.5 eV too high. So a change in the barrier for electrons between insulators was no better than predicting none. Where our DFT code holds a lanthanide's 4f shell in the core, it uses pslibrary's PAW files with an added f projector. That projector was set by agreement with VASP, so a repeat in VASP isn't wholly independent.", "caveats": ["The learned potential treated Nd as La. DFT has Nd with its 4f shell in the core, so the edges leave out any 4f levels.", "By our own rule, a cell is partly crystallised if its cations' strongest Bragg peak is over half a perfect crystal's. Glassy ones have 0.15 to 0.4 of it, and some lie between.", "The hybrid's gaps of these glasses can miss those of real films by about 2 eV either way. Silica's is 9.9 eV against a measured 8.9 (Afanas'ev and Stesmans, 2000), and MgO's barriers on GaN are 2.3 eV for holes and 0.1 for electrons, against a measured 1.2 and 2.8 (Supardan and colleagues, 2019)."], "quench_ps": 13.8, "partly_crystallised": false, "density_g_cm3": 5.293, "optical_permittivity_zz": 3.38, "gap_ev": {"r2scan": 4.627, "hse06": 5.64, "dielectric_dependent_pbe0": 6.804, "dielectric_dependent_pbe0_with_vibrations": 6.369}, "cations": {"Nd": {"anions_around": 7.045, "median_bond_angstrom": 2.462}, "Si": {"anions_around": 4.0, "median_bond_angstrom": 1.631}}, "largest_force_left_ev_angstrom": 0.033, "structure_from_learned_potential": {"lattice_angstrom": [[11.459, 0.0, 0.0], [0.0, 11.459, 0.0], [0.0, 0.0, 11.459]], "sites_fractional": [["Nd", 0.2967, 0.9613, 0.9115], ["O", 0.955, 0.8118, 0.3508], ["O", 0.3701, 0.1949, 0.2913], ["Si", 0.4222, 0.4003, 0.5199], ["Nd", 0.1883, 0.0365, 0.6279], ["Si", 0.2655, 0.5073, 0.0983], ["Si", 0.8925, 0.6817, 0.3608], ["Nd", 0.736, 0.5997, 0.1486], ["O", 0.5955, 0.0184, 0.2563], ["O", 0.6155, 0.1235, 0.9119], ["O", 0.7882, 0.2887, 0.6447], ["Nd", 0.5895, 0.2346, 0.3169], ["O", 0.3346, 0.4484, 0.9921], ["O", 0.4822, 0.8942, 0.8809], ["O", 0.5449, 0.6081, 0.244], ["Si", 0.2664, 0.2116, 0.3887], ["Nd", 0.4071, 0.9704, 0.3267], ["O", 0.4232, 0.797, 0.4838], ["Nd", 0.0282, 0.0907, 0.1857], ["Si", 0.8099, 0.3403, 0.1242], ["O", 0.1077, 0.226, 0.6588], ["O", 0.1657, 0.7272, 0.3461], ["O", 0.0865, 0.9672, 0.8036], ["O", 0.1176, 0.436, 0.8453], ["Si", 0.8543, 0.8354, 0.0401], ["Nd", 0.3344, 0.241, 0.0868], ["O", 0.1252, 0.2434, 0.0841], ["O", 0.5071, 0.094, 0.4758], ["Si", 0.9776, 0.5101, 0.5239], ["Nd", 0.4714, 0.5283, 0.8581], ["Nd", 0.7978, 0.1346, 0.79], ["O", 0.0968, 0.9439, 0.0277], ["Si", 0.4669, 0.6728, 0.1436], ["O", 0.8966, 0.2615, 0.2023], ["Nd", 0.775, 0.9453, 0.3315], ["Nd", 0.1403, 0.7566, 0.126], ["O", 0.8728, 0.9392, 0.1346], ["Nd", 0.5675, 0.9549, 0.0544], ["O", 0.8005, 0.7134, 0.7346], ["O", 0.3109, 0.3148, 0.481], ["Nd", 0.9297, 0.1976, 0.4986], ["O", 0.0789, 0.6956, 0.767], ["O", 0.3728, 0.0273, 0.088], ["O", 0.9376, 0.0573, 0.3635], ["O", 0.5384, 0.3831, 0.4466], ["Si", 0.2181, 0.7121, 0.7987], ["Nd", 0.9419, 0.835, 0.6733], ["O", 0.4603, 0.8107, 0.172], ["O", 0.9003, 0.0335, 0.6526], ["O", 0.3696, 0.0288, 0.7062], ["O", 0.9346, 0.4776, 0.6572], ["O", 0.2634, 0.0834, 0.4495], ["Si", 0.8325, 0.3973, 0.721], ["O", 0.5317, 0.63, 0.0246], ["O", 0.6268, 0.0726, 0.6725], ["Si", 0.094, 0.8469, 0.3752], ["Nd", 0.2554, 0.6948, 0.5307], ["O", 0.3287, 0.6298, 0.1424], ["O", 0.1176, 0.5284, 0.5322], ["O", 0.8941, 0.341, 0.8342], ["O", 0.7346, 0.4945, 0.766], ["O", 0.143, 0.9327, 0.2752], ["O", 0.5721, 0.6608, 0.7222], ["O", 0.1059, 0.8714, 0.5145], ["O", 0.9281, 0.642, 0.4932], ["O", 0.3825, 0.5359, 0.5077], ["Nd", 0.5005, 0.8676, 0.6854], ["O", 0.9516, 0.1013, 0.9398], ["Nd", 0.9806, 0.5522, 0.9061], ["Nd", 0.0926, 0.2446, 0.8857], ["O", 0.2325, 0.7491, 0.9344], ["Nd", 0.2028, 0.4098, 0.6687], ["O", 0.4233, 0.3755, 0.6627], ["Nd", 0.4685, 0.1925, 0.7549], ["O", 0.9486, 0.405, 0.4369], ["O", 0.7513, 0.2665, 0.0164], ["O", 0.9331, 0.5908, 0.2647], ["Si", 0.0095, 0.9744, 0.921], ["O", 0.6563, 0.9144, 0.5122], ["O", 0.9393, 0.7215, 0.0526], ["Si", 0.6135, 0.2438, 0.99], ["O", 0.2919, 0.5967, 0.7562], ["O", 0.1299, 0.5503, 0.0756], ["O", 0.7064, 0.396, 0.2033], ["O", 0.5453, 0.2219, 0.11], ["O", 0.273, 0.8153, 0.7141], ["O", 0.1347, 0.2397, 0.3446], ["O", 0.7563, 0.7137, 0.3354], ["Nd", 0.5632, 0.6407, 0.4416], ["O", 0.709, 0.5851, 0.5566], ["O", 0.7279, 0.128, 0.4546], ["Nd", 0.0526, 0.4085, 0.2386], ["O", 0.8822, 0.4514, 0.0703], ["O", 0.8943, 0.8878, 0.9072], ["O", 0.5489, 0.3366, 0.9052], ["Si", 0.7055, 0.6183, 0.6919], ["O", 0.296, 0.1812, 0.8814], ["O", 0.7209, 0.7935, 0.0492], ["Si", 0.6312, 0.0543, 0.5305], ["O", 0.2594, 0.4161, 0.2047]]}, "structure_after_r2scan": {"lattice_angstrom": [[11.541, 0.194, -0.01], [0.194, 11.122, -0.222], [-0.01, -0.222, 11.257]], "sites_fractional": [["Nd", 0.3049, 0.9522, 0.8918], ["O", 0.9417, 0.8106, 0.3584], ["O", 0.3821, 0.1823, 0.2857], ["Si", 0.415, 0.3892, 0.5211], ["Nd", 0.1981, 0.0257, 0.6213], ["Si", 0.2689, 0.5048, 0.1067], ["Si", 0.8797, 0.6793, 0.3697], ["Nd", 0.7284, 0.6046, 0.1563], ["O", 0.6055, 0.0318, 0.2476], ["O", 0.6047, 0.1198, 0.9163], ["O", 0.784, 0.2997, 0.6572], ["Nd", 0.5861, 0.2418, 0.3039], ["O", 0.3398, 0.4422, 0.9974], ["O", 0.4891, 0.875, 0.8719], ["O", 0.5412, 0.6008, 0.2495], ["Si", 0.2743, 0.1945, 0.3796], ["Nd", 0.4505, 0.9598, 0.3611], ["O", 0.4389, 0.7841, 0.4926], ["Nd", 0.0267, 0.0937, 0.1845], ["Si", 0.8067, 0.3442, 0.1225], ["O", 0.1079, 0.2151, 0.6488], ["O", 0.158, 0.7199, 0.3446], ["O", 0.0869, 0.9782, 0.7986], ["O", 0.1276, 0.4242, 0.8488], ["Si", 0.8626, 0.8364, 0.0409], ["Nd", 0.3255, 0.231, 0.0856], ["O", 0.123, 0.2482, 0.0778], ["O", 0.5078, 0.1382, 0.4961], ["Si", 0.9852, 0.5109, 0.5264], ["Nd", 0.4586, 0.5324, 0.859], ["Nd", 0.7919, 0.1499, 0.8051], ["O", 0.1015, 0.9509, 0.0251], ["Si", 0.466, 0.6732, 0.1517], ["O", 0.9035, 0.2682, 0.1921], ["Nd", 0.7788, 0.9561, 0.3296], ["Nd", 0.15, 0.7653, 0.1232], ["O", 0.8707, 0.9492, 0.1356], ["Nd", 0.5619, 0.9444, 0.0489], ["O", 0.758, 0.7598, 0.6983], ["O", 0.306, 0.3049, 0.4778], ["Nd", 0.9271, 0.1982, 0.5155], ["O", 0.0625, 0.6915, 0.7856], ["O", 0.3781, 0.0247, 0.0638], ["O", 0.9363, 0.0656, 0.3654], ["O", 0.5344, 0.3848, 0.4492], ["Si", 0.203, 0.708, 0.7972], ["Nd", 0.9405, 0.8384, 0.6766], ["O", 0.4659, 0.8158, 0.1876], ["O", 0.8916, 0.0382, 0.66], ["O", 0.3821, 0.0071, 0.6925], ["O", 0.9516, 0.4682, 0.6598], ["O", 0.2779, 0.0636, 0.441], ["Si", 0.8435, 0.408, 0.7298], ["O", 0.5307, 0.6337, 0.0275], ["O", 0.6371, 0.0747, 0.6779], ["Si", 0.0808, 0.8426, 0.375], ["Nd", 0.2588, 0.6955, 0.5245], ["O", 0.3285, 0.6347, 0.148], ["O", 0.1213, 0.5387, 0.536], ["O", 0.9032, 0.3441, 0.8419], ["O", 0.7701, 0.5301, 0.7823], ["O", 0.1214, 0.9256, 0.2704], ["O", 0.5662, 0.6441, 0.7144], ["O", 0.0949, 0.8735, 0.517], ["O", 0.9223, 0.6439, 0.5041], ["O", 0.374, 0.529, 0.509], ["Nd", 0.5375, 0.8602, 0.6785], ["O", 0.9462, 0.1076, 0.9425], ["Nd", 0.989, 0.5447, 0.9237], ["Nd", 0.094, 0.2322, 0.8761], ["O", 0.2392, 0.7499, 0.9318], ["Nd", 0.1983, 0.4061, 0.6659], ["O", 0.4127, 0.3677, 0.6656], ["Nd", 0.4655, 0.1843, 0.7492], ["O", 0.9659, 0.3975, 0.4373], ["O", 0.7427, 0.265, 0.0149], ["O", 0.9178, 0.5796, 0.272], ["Si", 0.0113, 0.9782, 0.9189], ["O", 0.63, 0.937, 0.4867], ["O", 0.9573, 0.7269, 0.0587], ["Si", 0.6037, 0.2533, 0.9853], ["O", 0.2822, 0.5903, 0.7506], ["O", 0.1324, 0.5493, 0.0846], ["O", 0.7051, 0.3955, 0.212], ["O", 0.5285, 0.257, 0.1035], ["O", 0.2418, 0.8111, 0.7056], ["O", 0.1465, 0.222, 0.3262], ["O", 0.7445, 0.718, 0.3459], ["Nd", 0.5597, 0.6047, 0.4497], ["O", 0.7173, 0.56, 0.5588], ["O", 0.7294, 0.1421, 0.4546], ["Nd", 0.0583, 0.4039, 0.2388], ["O", 0.8634, 0.4616, 0.0655], ["O", 0.9014, 0.8851, 0.9044], ["O", 0.5577, 0.3431, 0.8834], ["Si", 0.706, 0.6251, 0.6874], ["O", 0.2948, 0.1731, 0.8686], ["O", 0.7327, 0.7882, 0.0466], ["Si", 0.6316, 0.0794, 0.5329], ["O", 0.2634, 0.4143, 0.2137]]}, "run_times": ["r²SCAN and HSE06 on the channel's crystal in our DFT code (8 atoms): 8 s on 16 vCPUs (Intel Xeon).", "melt, quench and vibrations of the glass with PET-MAD, 6 runs (100 atoms): 1,886 to 2,344 s each on 4 vCPUs (AMD EPYC).", "r²SCAN relaxation of the glass in our DFT code, 6 runs (100 atoms): 106 to 655 s each on 16 vCPUs (AMD EPYC, Intel Xeon).", "levels of the glass in our DFT code, once with HSE06 and twice with dielectric-dependent PBE0, 6 runs (100 atoms): 160 to 350 s each on 16 vCPUs (AMD EPYC, Intel Xeon).", "melt and quench of the insulator on the channel with PET-MAD, 10 runs (280 atoms): 775 to 2,357 s each on 16 vCPUs (AMD EPYC, Intel Xeon).", "r²SCAN relaxation of the stack in our DFT code, 10 runs (376 atoms): 218 to 390 s each on 16 vCPUs (AMD EPYC, Intel Xeon)."]}